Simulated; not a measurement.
{"formula": "AgPdF4", "space_group": "C2/m", "property": "band gap and magnetic moments under pressure", "method": {"name": "r²SCAN, from cells of slightly less and more volume with the shape and atoms relaxed, at 0 K", "program": "dft", "known_error": "In our tests of r²SCAN on nine mostly stiff crystals without moments, the gap's dE/d ln V was on average 1.0 eV from the measured one and its dE/dP 7 meV per GPa, though a soft crystal's error per GPa can be many times that, and those tests say nothing of a magnet's slopes."}, "notes": ["The remaining notes are on the crystal's structure and ground state.", "r²SCAN can choose the wrong magnetic order, or give one to a crystal that really has none."], "caution": "The crystal's structure or ground state is in some doubt; see the notes after the results.", "values": {"gap_slope_with_pressure_meV_per_GPa": -39.5, "gap_slope_with_log_volume_eV": 2.53, "least_direct_gap_slope_with_log_volume_eV": 1.07, "log_moment_slope_with_log_volume": -0.17, "hydrostatic_bulk_modulus_GPa": 64.0}, "structure": {"cell": {"a": 7.302, "b": 7.211, "c": 3.362, "beta": 91.05}, "sites": [["Ag", "2a", 0, 0, 0], ["Pd", "2d", 0, 0.5, 0.5], ["F", "4h", 0, 0.2284, 0.5], ["F", "4i", 0.324, 0, 0.0283]], "relaxed_in": "r²SCAN", "starting_structure": "a calculated one, made by putting other elements into a structure from the Materials Project or the Crystallography Open Database and relaxing it with the learned potential PET-OMat"}, "ground_state": {"method": "r²SCAN", "program": "dft", "energy_above_hull_meV_per_atom": 31, "band_gap_eV": 0.43, "magnetic_order": "antiferromagnetic"}, "notes_on_the_results": {"notes": ["With 2% less and more volume (steps of 0.02 in ln V), and the shape and atoms relaxed, in the same magnetic order, the pressure changes by +1.37 and −1.19 GPa, which is a bulk modulus of 64.0 GPa. Each 1% of volume changes a by 0.63%, b by 0.29% and c by 0.10%, and the angles too.", "The r²SCAN gap changes by −50 meV when squeezed and by +51 meV when stretched, so dE/d ln V is 2.53 eV and dE/dP is −39.5 meV per GPa.", "The least direct gap changes by −19 meV when squeezed and by +24 meV when stretched, so its dE/d ln V is 1.07 eV and its dE/dP is −16.7 meV per GPa.", "The integral of the spin density's size, which is 0.16 μB per atom, changes by +0.29% when squeezed and by −0.39% when stretched, so d ln m/d ln V is −0.17.", "The remaining notes are on the crystal's structure and ground state.", "Another structure of this formula, one from Alexandria in space group P2_1/c, lies 19 meV per atom below the crystal.", "Without a U, the gap in r²SCAN of a compound with moments on an open d shell can be several times too narrow."]}, "run_times": {"this_property": ["r²SCAN relaxation in a fixed cell, 11 runs (12 atoms, 216 k-points, spin-polarised): from 18 s (1 step) to 46 s (6 steps) on 16 vCPUs (AMD EPYC), summing to 4.9 min.", "r²SCAN single point with band energies, 3 runs (12 atoms, 216 k-points, bands at 106 k-points, spin-polarised): 19 to 21 s each on 16 vCPUs (AMD EPYC), summing to 59 s.", "Together these used 94 vCPU-minutes."]}}